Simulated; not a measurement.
{"formula": "Sr2YPaAs4", "space_group": "P2/m", "property": "effective masses", "method": {"name": "r²SCAN+rVV10 without spin–orbit coupling or phonons, as the bare bands' conductivity masses, averaged over each edge's carriers at 300 K", "program": "The DFT code and BoltzTraP2 26.3.1", "known_error": "We have no test on f bands, whose masses depend strongly on the functional."}, "notes": ["A carrier's mass is the harmonic mean over directions.", "The distance to the next band is the least at one k-point, among the states within 0.1 eV of the edge.", "In reality an actinide's 5f bands are much changed by spin–orbit coupling and by correlation, which are left out, so the figures for any edge that is made of them are only a rough guide.", "Coordinates of k are in the reciprocal axes of the conventional cell.", "The remaining notes are on the crystal's structure and ground state.", "Few compounds of Pa have been made, so a missing competing phase is likelier than usual."], "caution": "The crystal's structure or ground state is in some doubt; see the notes after the results.", "values": {"electron_mass_mₑ": 0.45, "electron_masses_by_direction_mₑ": {"at 3° from [101]": 0.31, "along b": 0.35, "at 5° from [10−1]": 1.7}, "electron_density_of_states_mass_mₑ": 0.57, "effective_density_of_conduction_states_at_300_K_per_cm3": 1.1e+19, "conduction_bottom_at": "Γ", "distance_to_the_next_conduction_band_eV": 0.02, "hole_mass_mₑ": 0.49, "hole_masses_by_direction_mₑ": {"at 10° from [101]": 0.25, "along b": 0.56, "at 9° from [10−1]": 3.0}, "hole_density_of_states_mass_mₑ": 0.77, "effective_density_of_valence_states_at_300_K_per_cm3": 1.7e+19, "valence_top_at": "zone-boundary point k = (0.5, 0, −0.5)", "distance_to_the_next_valence_band_eV": 0.03}, "structure": {"cell": {"a": 7.286, "b": 4.257, "c": 7.494, "beta": 108.93}, "sites": [["Sr", "1a", 0, 0, 0], ["Sr", "1e", 0.5, 0.5, 0], ["Y", "1f", 0, 0.5, 0.5], ["Pa", "1g", 0.5, 0, 0.5], ["As", "2m", 0.2496, 0, 0.7203], ["As", "2n", 0.2673, 0.5, 0.2817]], "relaxed_in": "r²SCAN+rVV10", "starting_structure": "a calculated one from the Alexandria database"}, "ground_state": {"method": "r²SCAN+rVV10", "program": "dft", "energy_above_hull_meV_per_atom": 8, "magnetic_order": "none"}, "notes_on_the_results": {"notes": ["The remaining notes are on the crystal's structure and ground state.", "At its size, the gap in r²SCAN+rVV10 is typically 20 to 40% too narrow, by our tests, and can be under half the real one."]}, "run_times": {"this_property": ["r²SCAN+rVV10 single point with band energies, 5 runs (8 atoms, 120 k-points): from 13 s (bands at 261 k-points) to 23 s (bands at 320 k-points) on 16 vCPUs (Intel Xeon), summing to 81 s.", "BoltzTraP2, band interpolation and Boltzmann transport (8 atoms, 7 bands, 571 irreducible k-points): 7 s on 4 vCPUs (AMD EPYC).", "Together these used 22 vCPU-minutes."]}}